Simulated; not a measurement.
{"formula": "Al8SbAs7", "space_group": "F-43m", "property": "a dopant's or impurity's charge states, levels and formation energy", "of": {"defect": "interstitial Na"}, "series": ["Guests between the atoms in Al8SbAs7 (F-43m)", "Na between the atoms in different crystals"], "results": {"r²SCAN": {"method": {"name": "r²SCAN supercell at one k-point, searched from several starting structures in PBEsol, corrected for its size, and set against HSE06's band edges, with the energies of the states that are stable or nearly so from a larger supercell of 128 atoms at four k-points", "program": "VASP 6.6.1 for the supercells and the alignment of the band edges, and our DFT code for the host's permittivities, gap in HSE06 and competing phases, with our own scripts for the search, the relaxations and the size correction", "known_error": "As it's run here, against 10 measured levels of interstitials (all in Si or Ge), this method was 0.08 eV off on average, or 7% of the gap (18% at worst), where guessing mid-gap is 27% off. Any that it didn't find in the gap (2) count as at its edge. That passed our mark. The tests of the method as it's run here weren't blind: the calculation, and our rules for which values count, were refined after results on those cases had been seen, though nothing was fitted to them. Formation energies were checked only for 8 interstitial 3d metals in Si, and were 0.43 eV (16%) from measured ones on average, and mostly too low.", "formation_energies": "They are VASP's, all raised by 0.03 eV, which is our DFT code's difference from it on single points at a charge of +1, each with its own elements. That is because VASP's PAW files here are lighter."}, "values": {"host_band_gap_in_HSE06_eV": 1.65, "stable_charges": [1, 0], "transition_levels": [{"charges": "+1/0", "rests_on": "a hydrogen-like model with r²SCAN's band mass", "above_valence_band_eV": 1.62, "below_conduction_band_eV": 0.03, "kind": "shallow donor"}], "formation_energy_with_fermi_level_at_valence_band_top_eV": {"+1": 0.38, "0": 1.99}, "formation_energy_with_fermi_level_in_mid_gap_eV": 1.2, "growth_for_these_energies": {"favours_the_defect": "most", "chemical_potentials_from_elements_at_0_K_eV": {"Na": -0.66}, "in_equilibrium_with": ["the phases into which the crystal would decompose, in its place", "elemental Al", "solid AlSb from the Materials Project", "solid Na₇Al₂Sb₅ from the Materials Project"]}}, "bader_charges": {"method": "Bader's partition of r²SCAN's density in our DFT code, on VASP's structures and spins, in units of e. They are usually much smaller than formal charges.", "by_the_cell's_charge": {"+1": {"guest": 0.79, "nearest_neighbours": [{"element": "Al", "count": 4, "mean_charge": 2.01, "in_the_perfect_crystal": 2.08}, {"element": "Sb", "count": 1, "mean_charge": -1.96, "in_the_perfect_crystal": -1.97}, {"element": "As", "count": 5, "mean_charge": -2.07, "in_the_perfect_crystal": -2.09}]}}}, "second_code": {"method": "Our DFT code repeated the stable states in r²SCAN as single points on VASP's structures and spins, with its own PAW files and its own energies of the elements. It then searched each for a lower electronic state, with the spin free and the atoms held. The structures, the band edges, any change in a larger supercell and any hydrogen-like estimate are taken from the first calculation, so those aren't checked.", "formation_energy_from_the_elements_in_mid_gap": {"VASP_eV": 0.52, "dft_eV": 0.54, "difference_as_percent": 4.8}, "search_by_charge": {"+1": "It found no state more than 0.05 eV lower."}}}, "HSE06": {"method": {"name": "HSE06 supercell at one k-point, with the atoms relaxed from where r²SCAN left them after a search in PBEsol, and corrected for its size, with r²SCAN's changes of energy in a larger supercell of 128 atoms at four k-points", "program": "Our DFT code, after the semilocal runs in VASP 6.6.1, with our own scripts for the search, the relaxations and the size correction", "known_error": "As it's run here, against 9 measured levels of interstitials (all in Si or Ge), this method was 0.13 eV off on average, or 12% of the gap (28% at worst), where guessing mid-gap is 26% off. Any that it didn't find in the gap (2) count as at its edge. That missed our pass mark, since it lacked over a fifth of the levels. It gave no value for 1 more. The tests of the method as it's run here weren't blind: the calculation, and our rules for which values count, were refined after results on those cases had been seen, though nothing was fitted to them."}, "values": {"host_band_gap_eV": 1.66, "stable_charges": [1, 0], "transition_levels": [{"charges": "+1/0", "rests_on": "a hydrogen-like model with r²SCAN's band mass", "above_valence_band_eV": 1.63, "below_conduction_band_eV": 0.03, "kind": "shallow donor"}]}}, "DD-RSH-CAM": {"method": {"name": "DD-RSH-CAM supercell at one k-point, with the atoms relaxed from where r²SCAN left them after a search in PBEsol, and corrected for its size, with r²SCAN's changes of energy in a larger supercell of 128 atoms at four k-points", "program": "Our DFT code, after the semilocal runs in VASP 6.6.1, with our own scripts for the search, the relaxations and the size correction", "known_error": "As it's run here, against 9 measured levels of interstitials (all in Si or Ge), this method was 0.23 eV off on average, or 20% of the gap (54% at worst), and mostly too high, where guessing mid-gap is 26% off. Any that it didn't find in the gap (2) count as at its edge. That missed our pass mark, since it lacked over a fifth of the levels. It gave no value for 1 more. The tests of the method as it's run here weren't blind: the calculation, and our rules for which values count, were refined after results on those cases had been seen, though nothing was fitted to them."}, "values": {"host_band_gap_eV": 1.78, "stable_charges": [1, 0], "transition_levels": [{"charges": "+1/0", "rests_on": "a hydrogen-like model with r²SCAN's band mass", "above_valence_band_eV": 1.75, "below_conduction_band_eV": 0.03, "kind": "shallow donor"}]}}}, "agreement": "The functionals r²SCAN, HSE06 and DD-RSH-CAM agree that this defect can turn positive (a donor level), and that it is stable at a charge of +1 and 0. A level counts here however deep it is, and needn't dope the crystal. The one level that can be compared is (+1/0): r²SCAN, HSE06 and DD-RSH-CAM make it shallow by the same hydrogen-like model, and differ by under 1% of the gap. These results aren't independent: the hybrids start from r²SCAN's structures and spins, or from each other's, and try no other charge, and r²SCAN takes HSE06's band edges.", "formation_energy_from_the_elements_in_mid_gap": {"about": "The guest comes from its element at 0 K, and any atom that it replaces returns to its own, so no compound limits their chemical potentials. The Fermi level is in the middle of HSE06's gap, and each method has its own lowest charge there. The elements have r²SCAN's structures and magnetic orders in each method, but for weak moments and moves worth under 0.05 eV, and any change that r²SCAN found in a larger supercell is added in each. Unless it's noted otherwise, the r²SCAN and rev-vdW-DF2 values are VASP's, shifted by our DFT code's difference from it on single points in r²SCAN. The HSE06 value comes from the same code and supercells as its levels, with no dispersion forces. The rev-vdW-DF2 value comes from single points in VASP on r²SCAN's structures and spins, at each charge within 0.5 eV of the lowest in r²SCAN. HSE06's and rev-vdW-DF2's formation energies haven't been checked against measurements.", "r²SCAN": {"program": "VASP, shifted towards our DFT code", "charge": 1, "energy_eV": 0.54}, "HSE06": {"program": "our DFT code", "charge": 1, "energy_eV": 0.69, "by_charge_with_fermi_level_at_valence_band_top_eV": {"+1": -0.14}}, "rev-vdW-DF2": {"program": "VASP, shifted towards our DFT code", "charge": 1, "energy_eV": 0.69}, "agreement": {"on_the_sign": "they agree", "spread_eV": 0.15, "spread_as_percent_of_the_mean_size": 23}}, "explaining_quantities": {"about": "These are for the first supercell, and the charges that came out stable, except those whose energy is only an estimate. Each functional relaxes from the last one's structure, and stops once it's predicted to gain under 8 meV more (16 in r²SCAN, after its first step), so distances may be a few hundredths of an Å off its own minimum, or still the last one's. One k-point can split bonds that should be equal, by as much as 6% for a soft centre in a narrow gap, and so a splitting of that size doesn't show a real distortion. A guest's move off its site may be false too. Orbitals are Kohn–Sham ones at the supercell's one k-point, which misses the band edges, and count from that functional's own valence-band top with no correction for the cell's charge, so they aren't transition levels. The nearest atoms needn't all be bonded.", "host_band_edges_on_r²SCAN's_structure_with_the_mean_potentials_aligned": {"r²SCAN": {"valence_band_top_eV": 0.0, "conduction_band_bottom_eV": 1.37}, "HSE06": {"valence_band_top_eV": -0.25, "conduction_band_bottom_eV": 1.4}}, "host_static_permittivity_in_r²SCAN_principal_values": [10.5, 10.5, 10.5], "r²SCAN": {"moments_and_shares": "within VASP's atomic spheres", "by_charge": {"+1": {"nearest_atoms_Å": {"Al": [2.67, 2.67, 2.69, 2.7], "As": [2.87, 2.88, 2.88, 2.88, 2.88], "Sb": [2.94]}, "largest_move_of_a_host_atom_Å": 0.2, "the_cell's_moment_μB": 0, "highest_filled_orbital": {"eV": -0.21, "percent_on_the_guest": 0}, "lowest_empty_orbital": {"eV": 1.77, "percent_on_the_guest": 0}}}}, "HSE06": {"moments_and_shares": "Hirshfeld's and Voronoi's, in our DFT code", "by_charge": {"+1": {"nearest_atoms_Å": {"Al": [2.67, 2.68, 2.7, 2.7], "As": [2.87, 2.87, 2.87, 2.88, 2.88], "Sb": [2.94]}, "largest_move_of_a_host_atom_Å": 0.2, "the_cell's_moment_μB": 0, "highest_filled_orbital": {"eV": -0.22, "percent_on_the_guest": 0}, "lowest_empty_orbital": {"eV": 2.07, "percent_on_the_guest": 0}}}}, "DD-RSH-CAM": {"moments_and_shares": "Hirshfeld's and Voronoi's, in our DFT code", "by_charge": {"+1": {"nearest_atoms_Å": {"Al": [2.67, 2.67, 2.7, 2.7], "As": [2.87, 2.87, 2.87, 2.87, 2.88], "Sb": [2.94]}, "largest_move_of_a_host_atom_Å": 0.2, "the_cell's_moment_μB": 0, "highest_filled_orbital": {"eV": -0.23, "percent_on_the_guest": 0}, "lowest_empty_orbital": {"eV": 2.19, "percent_on_the_guest": 0}}}}}, "structure": {"host": {"relaxed_in": "r²SCAN", "relaxed_by": "our DFT code", "cell": {"a": 11.485}, "sites": [["Al", "16e", 0.13, 0.13, 0.13], ["Al", "16e", 0.6246, 0.6246, 0.6246], ["Sb", "4a", 0, 0, 0], ["As", "4b", 0.5, 0.5, 0.5], ["As", "24g", 0.5005, 0.25, 0.25]], "starting_structure": "an ordered model of a disordered alloy, made by putting other elements into a structure from the Materials Project or the Crystallography Open Database and relaxing it with the learned potential PET-OMat"}, "defect_in_r²SCAN": {"supercell_vectors_Å": [[0.0, 11.485, 0.0], [-11.485, 0.0, 0.0], [0.0, 0.0, 11.485]], "the_16_nearest_atoms_from_the_guest_by_charge_Å": {"+1": [["Al", -1.55, 1.54, 1.54], ["Al", 1.54, -1.55, 1.54], ["Al", -1.58, -1.58, -1.51], ["Al", 1.58, 1.58, -1.51], ["As", -0.01, 2.87, -0.02], ["As", 2.88, -0.01, -0.02], ["As", -0.01, -0.01, 2.88], ["As", -2.88, 0.0, -0.02], ["As", 0.0, -2.88, -0.02], ["Sb", 0.0, -0.01, -2.94], ["Al", 1.5, 4.24, 1.36], ["Al", 4.25, 1.49, 1.36], ["Al", -4.25, -1.51, 1.37], ["Al", -1.5, -4.26, 1.37], ["Al", 1.44, 1.43, 4.29], ["Al", -1.45, -1.45, 4.3]]}}}, "notes": {"on all the methods": ["Charges from +1 to −1 were calculated, in a supercell of 64 atoms whose images lie 11.5 Å apart. There, at one mean-value k-point, away from Γ, VASP relaxed 45 defect structures with PBEsol, and then, with r²SCAN, the best at each charge that the defect held. A relaxation stops, often at its first step in the second functional, once it is predicted to gain under 4 meV more in the first or 8 meV in the second (16 after its first step), and that gain is counted. One that runs out of steps may have up to 50 meV left. The size correction (after Kumagai and Oba) uses a static permittivity of 10.5. Of the structures in PBEsol, 24 began from random places, at a charge of +1. An earlier best structure at each such charge was also relaxed further in PBEsol, towards a tolerance of 0.2 meV. Where PBEsol left other forms near the best there, the lowest few were relaxed in r²SCAN too. That stage found no clearly lower state that is counted.", "Only its likeliest places and some random ones were calculated, so a lower one may have been missed.", "A guest that takes a host atom's site, and leaves that atom between the others, can count as this defect too, but the search often misses such forms. The values aren't compared with those of the two as separate defects, which may cost less.", "Only the nearest neighbours are listed, so longer bonds may be left out.", "Every value leaves out spin–orbit coupling, which in r²SCAN narrows the host's gap by 0.13 eV (9%).", "The host was relaxed with its symmetry kept. On a coarser k-mesh that both codes took, VASP's gap with the supercell's PAW files differs from our DFT code's in HSE06 by +0.020 eV (+1.2%), and in DD-RSH-CAM by +0.085 eV (+4.8%). The conduction-band bottom is set by our DFT code's gap, so depths below it from VASP's cells would change by as much against VASP's own.", "DD-RSH-CAM's share of exact exchange comes from the electronic permittivity in r²SCAN, and wasn't made self-consistent. Fitted to the screening in the random-phase approximation on r²SCAN's bands, its inverse range is 1.18 Å⁻¹.", "The search can still miss a lower structure. In 91 settled defects of a random sample, twelve further random starting structures at each charge that they held lowered the least energy at some Fermi level by over 0.1 eV in 11, in r²SCAN's first supercell. The median of those falls was 0.4 eV (17% of the gap), and the largest 1.9 eV. Counting unstable charges too, 27 of 424 states fell by over 0.1 eV. This record's search had one more round than was tested there, and how often that still misses a structure wasn't measured.", "To scale any error here, 0.1 eV is 6% of this crystal's gap in HSE06. The tests and other runs of ours that the methods' notes cite mostly used earlier builds of the programs."], "on r²SCAN": ["Aligned by the mean electrostatic potential, HSE06's valence-band top lies 0.25 eV below r²SCAN's, and its conduction-band bottom 0.03 eV above r²SCAN's, whose gap is 1.37 eV with the supercell's settings. Unless it is said below, a deep level stays put while those edges move, so its depth changes by that edge's shift.", "With r²SCAN, VASP also relaxed the states that are stable or nearly so in a larger supercell, of 128 atoms whose images lie 16.2 Å apart, and corrected them likewise. That changed their energies by 0.00 eV at +1. In that cell they and the perfect crystal were last relaxed with four k-points in place of one, which by itself changed their energies by up to 0.01 eV. The results include those changes, while the structures are the first cell's. Any other charge takes the change of the nearest one that was repeated. Counting from the valence-band top, the first cell alone gave (+1/0) shallow, about 0.034 eV from the conduction-band bottom by a hydrogen-like model.", "The level (+1/0) is shallow: no deeper state of its electron was found by a search that began in PBEsol, and a hydrogen-like model with a calculated band mass of 0.28 free-electron masses binds it by roughly 0.034 eV.", "At a charge of +1, it has 4 Al at 2.67 to 2.70 Å, 5 As at 2.88 Å and 1 Sb at 2.94 Å.", "These energies put the crystal 20 meV per atom above its competing phases of other formulas, which is within the functional's error, so it is taken as level with them, which narrows the chemical potentials' range or fixes them. From its element at 0 K, whatever else that would form, it costs 0.66 eV less.", "The chemical potentials rest on energies at 0 K in r²SCAN, by our DFT code, of the elements, the host and any competing phases, each relaxed within its symmetry and searched for lower magnetic states in small cells. Those phases were picked from lists of known and predicted crystals by earlier calculations and learned potentials' estimates, so one may have been missed. Unmeasured cells that seem to be only the host with a little of the guest weren't counted."], "on HSE06": ["Our DFT code then relaxed the perfect cell and two of the defect's structures in HSE06, on the same lattice. The perfect cell's atoms moved by up to 0.01 Å, which gained 0.00 eV, and the defect's structures were given the same moves beforehand. The valence-band top and the gap of 1.66 eV are HSE06's by our DFT code for the crystal's own cell, whose atoms were relaxed likewise, but on a k-mesh and with its symmetry kept. That widened the gap by 0.01 eV.", "At each structure's end our DFT code searched for a lower electronic state, with the net spin free. The atoms were held in that search, so it can miss a state that is lower only once they have moved. For the states that count it found none more than 0.03 eV lower.", "With r²SCAN, VASP also relaxed the states that are stable or nearly so in a larger supercell, of 128 atoms whose images lie 16.2 Å apart, and corrected them likewise. That changed their energies by 0.00 eV at +1. In that cell they and the perfect crystal were last relaxed with four k-points in place of one, which by itself changed their energies by up to 0.01 eV. HSE06 wasn't run in that cell, and its energies at those charges are given the same changes. Any other charge takes the change of the nearest one that was repeated.", "As the Fermi level rises through the gap, the defect's charge goes from +1 to 0. (+1/0) is shallow: no deeper state of its electron was found, and a hydrogen-like model with a calculated band mass of 0.28 free-electron masses binds it by roughly 0.034 eV. No negative state was found to be stable in the gap.", "Counting from the valence-band top, the study from r²SCAN's energies, in HSE06's gap of 1.65 eV on r²SCAN's structure, has (+1/0) shallow, about 0.034 eV from the conduction-band bottom by a hydrogen-like model.", "At a charge of +1, it has 4 Al at 2.67 to 2.70 Å, 5 As at 2.87 Å and 1 Sb at 2.94 Å.", "In HSE06 some of the charge is in a band at a charge of 0, so that state is left out.", "The defect's own relaxation in HSE06 gained 0.02 eV at +1.", "These further numbers aren't settled. A state at a charge of 0 isn't counted, since some of the charge is in a band. If it is counted, then by HSE06's own states, at +1 and 0, (+1/0) lies 0.13 eV inside the conduction band. The energy of so spread an electron depends on the cell. At its one k-point, the perfect crystal's lowest empty level lies 0.49 eV above the conduction-band bottom, and the electron gains up to 0.09 eV by exchange with itself.", "A shallow level's depth isn't the hybrid's own, since the model takes the mass and permittivity that the study in r²SCAN used."], "on DD-RSH-CAM": ["Our DFT code then relaxed the perfect cell and two of the defect's structures in DD-RSH-CAM, on the same lattice. The perfect cell's atoms moved by up to 0.01 Å, which gained 0.00 eV, and the defect's structures were given the same moves beforehand. The valence-band top and the gap of 1.78 eV are DD-RSH-CAM's by our DFT code for the crystal's own cell, whose atoms were relaxed likewise, but on a k-mesh and with its symmetry kept. That hardly changed the gap. DD-RSH-CAM's share of exact exchange falls from 100% at short range to 12% at long range, which is the inverse of the crystal's electronic permittivity, and is half way between at 0.4 Å.", "At each structure's end our DFT code searched for a lower electronic state, with the net spin free. The atoms were held in that search, so it can miss a state that is lower only once they have moved. For the states that count it found none more than 0.03 eV lower.", "With r²SCAN, VASP also relaxed the states that are stable or nearly so in a larger supercell, of 128 atoms whose images lie 16.2 Å apart, and corrected them likewise. That changed their energies by 0.00 eV at +1. In that cell they and the perfect crystal were last relaxed with four k-points in place of one, which by itself changed their energies by up to 0.01 eV. DD-RSH-CAM wasn't run in that cell, and its energies at those charges are given the same changes. Any other charge takes the change of the nearest one that was repeated.", "As the Fermi level rises through the gap, the defect's charge goes from +1 to 0. (+1/0) is shallow: no deeper state of its electron was found, and a hydrogen-like model with a calculated band mass of 0.28 free-electron masses binds it by roughly 0.034 eV. No negative state was found to be stable in the gap.", "Counting from the valence-band top, the study from r²SCAN's energies, in HSE06's gap of 1.7 eV, has (+1/0) shallow, about 0.034 eV from the conduction-band bottom by a hydrogen-like model.", "At a charge of +1, it has 4 Al at 2.67 to 2.70 Å, 5 As at 2.87 Å and 1 Sb at 2.94 Å.", "In DD-RSH-CAM some of the charge is in a band at a charge of 0, so that state is left out.", "The defect's own relaxation in DD-RSH-CAM gained 0.02 eV at +1.", "These further numbers aren't settled. A state at a charge of 0 isn't counted, since some of the charge is in a band. If it is counted, then by DD-RSH-CAM's own states, at +1 and 0, (+1/0) lies 0.03 eV inside the conduction band. The energy of so spread an electron depends on the cell. At its one k-point, the perfect crystal's lowest empty level lies 0.48 eV above the conduction-band bottom, and the electron gains up to 0.19 eV by exchange with itself.", "A shallow level's depth isn't the hybrid's own, since the model takes the mass and permittivity that the study in r²SCAN used."]}, "run_times": ["HSE06 single point, with a search for lower states, in our DFT code (64 atoms): 235 s on 8 vCPUs (Intel Xeon).", "HSE06 relaxation, with a search for lower states, in our DFT code, 3 runs (64 to 65 atoms): 278 to 548 s each on 8 vCPUs (Intel Xeon).", "HSE06 band edges of the host in our DFT code (16 atoms): 17 s on 16 vCPUs (AMD EPYC).", "HSE06 relaxation of the host's own cell in our DFT code (16 atoms): 30 s on 8 vCPUs (AMD EPYC).", "HSE06 band edges of the host in our DFT code (16 atoms): 30 s on 8 vCPUs (AMD EPYC).", "DD-RSH-CAM single point, with a search for lower states, in our DFT code (64 atoms): 441 s on 8 vCPUs (Intel Xeon).", "DD-RSH-CAM relaxation, with a search for lower states, in our DFT code, 3 runs (64 to 65 atoms): 154 to 467 s each on 8 vCPUs (AMD EPYC, Intel Xeon).", "DD-RSH-CAM band edges of the host in our DFT code (16 atoms): 21 s on 16 vCPUs (AMD EPYC).", "DD-RSH-CAM relaxation of the host's own cell in our DFT code (16 atoms): 45 s on 8 vCPUs (AMD EPYC).", "HSE06 single point of a reference in our DFT code (1 atoms): 14 s on 8 vCPUs (AMD EPYC).", "r²SCAN single point, with a search for lower states, in our DFT code, 2 runs (64 to 65 atoms): 72 to 133 s each on 8 vCPUs (Intel Xeon).", "r²SCAN single point of a reference in our DFT code (1 atoms): 5 s on 8 vCPUs (Intel Xeon)."]}